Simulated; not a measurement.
{"formula": "Ra2Cr2OSe2F2", "space_group": "I4/mmm", "property": "band gap", "method": {"name": "HSE06, without phonons or spin–orbit coupling", "program": "dft", "known_error": "In our tests on 44 magnetic insulators of 3d metals, HSE06 missed the measured gap, mostly an edge of absorption, by 0.7 eV on average, and was usually too wide."}, "notes": ["HSE06 can hold up moments and open a false gap in a compound that is really a metal, as many with one d electron or a mixed valence are.", "HSE06 with spin–orbit coupling isn't set up here for magnets.", "Spin–orbit coupling, which is left out, may change this gap.", "Coordinates of k are in the reciprocal axes of the conventional cell.", "The remaining notes are on the crystal's structure and ground state.", "Nearly all the compounds of Ra from which the hull is built are copies of like elements' compounds, so a missing competing phase is likelier than usual.", "Without a U, r²SCAN can turn an insulating oxide or halide with moments into a metal.", "r²SCAN can give a metal moments that are too large, or that the real one lacks, and can choose the wrong order.", "r²SCAN puts the magnetic metals Cr, Fe and Co too low in energy beside many of their compounds, so this crystal's energy above the hull may be too high."], "structure": {"cell": {"a": 4.214, "c": 20.708}, "sites": [["Ra", "4e", 0, 0, 0.1685], ["Cr", "4c", 0, 0.5, 0], ["O", "2a", 0, 0, 0], ["Se", "4e", 0, 0, 0.4136], ["F", "4d", 0, 0.5, 0.25]], "relaxed_in": "r²SCAN", "starting_structure": "a guess, made by putting other elements into a known structure and scaling its cell"}, "values": {"band_gap_eV": 1.52, "gap_type": "direct", "valence_top_at": "zone-boundary point k = (0, 0, 1)", "conduction_bottom_at": "zone-boundary point k = (0, 0, 1)", "least_direct_gap_eV": 1.52, "band_gap_with_spin_orbit_eV": null}, "ground_state": {"method": "r²SCAN", "program": "dft", "energy_above_hull_meV_per_atom": 67, "band_gap_eV": 0.0, "band_gap_with_spin_orbit_eV": 0.0, "magnetic_order": "antiferromagnetic"}, "notes_on_the_results": {"notes": ["The structure was relaxed as a metal's, since r²SCAN leaves it no gap."]}, "run_times": {"this_property": ["HSE06 single point with band energies (9 atoms, 147 k-points, bands at 6 k-points, spin-polarised): 46 s on 32 vCPUs (Intel Xeon)."]}}